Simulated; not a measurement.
{"reaction": "Rh(Me-amd)(C2H4)2 → Rh(Me-amd)(C2H4) + C2H4", "what": "Loss of C2H4 from (N,N'-dimethylacetamidinato)bis(ethylene)rhodium as a neutral molecule, in the gas", "ligands": {"Me-amd": "N,N'-dimethylacetamidinato", "C2H4": "ethylene"}, "about": "Each species is calculated as one uncharged molecule in vacuum, in its lowest form found, whatever its form in a real solid, liquid or vapour. Molecules are chosen to fill series, and some have never been made.", "series": ["Loss of C2H4 from Rh(C2H4)2Z as a neutral molecule, in the gas"], "method": {"program": "The DFT code, in Gaussian basis sets, with all electrons and scalar relativity (X2C).", "structures": "Shapes, conformers and spins were searched with the learned potential OrbMol-v2. The lowest few of each spin were then relaxed in PBE0-D3(BJ), which also gave the harmonic vibrations. That used x2c-TZVPPall on C and H, and the energies' basis on other atoms.", "energies": "Single points on those structures, each with a search for lower electronic states, in x2c-TZVPPall (quadruple zeta from K on) with added diffuse functions, and with no counterpoise correction. Open shells are unrestricted, and so is a singlet where that lowers it. Each species has the spin that is lowest in ωB97M-V, which is the main method. ωB97M(2) is a double hybrid. Its second-order term can fail badly for a partly filled d shell, above all in the first row.", "CCSD(T)": "On restricted Hartree–Fock orbitals, in x2c-TZVPPall, plus MP2's change on going to x2c-QZVPPall with added diffuse functions. Hf to Hg instead have cc-pwCVTZ-PP and cc-pwCVQZ-PP, with core potentials. The valence is correlated, with any shells just under it, and the rest is frozen. It isn't extrapolated to a complete basis.", "thermal_terms": "An ideal gas at 1 bar, of rigid rotors with PBE0-D3(BJ)'s unscaled harmonic vibrations. The entropy of modes under about 100 cm⁻¹ is damped by Grimme's formula. Only one conformer counts, so entropies and free energies of floppy molecules are rough. All the methods share these terms, and the spin–orbit shift.", "charges_and_bond_orders": "Intrinsic charges and spin populations come from the DFT code's own form of intrinsic atomic orbitals, and bond orders are Wiberg–Mayer indices in similar orbitals.", "spin_orbit_coupling": "Its shift is that of self-consistent two-component PBE0, in a triple-zeta basis with spin–orbit core potentials on heavy atoms. A light degenerate radical has its first-order lowering instead, and a free F, Cl or Br atom has its hydride's shift plus that lowering (an atom's from the DFT code's built-in PBE atom)."}, "check_against_measurements": "This reaction counts as unchecked, as the check had too few cases like it. On 25 measured binding enthalpies of neutral ligands (mostly CO on transition metals, and amines and ethers on group 13), ωB97M-V is off by a mean of 13 kJ/mol (12%), and misses the marks that were set beforehand.", "check_of_the_search": "Of 139 random reactions that were searched again, with 2.5 times the effort and other random starts, 0 of 263 species and 2 of 32 saddles came out over 4 kJ/mol lower. The largest fall in a barrier was 41 kJ/mol (13%). The reaction enthalpies moved by a mean of 0.1 kJ/mol (0.04%). That leaves out 1 whose repeat hadn't ended.", "products_less_reactants": {"enthalpy_at_298_K_kJ_per_mol": {"ωB97M-V": 148.1, "PBE0-D3(BJ)": 162.0, "r²SCAN-D4": 176.5, "ωB97M(2)": 173.6, "CCSD(T)": 168.5}, "agreement": "The 5 values agree on its sign. They span 28 kJ/mol, or 19% of ωB97M-V's.", "its_parts_kJ_per_mol": {"ωB97M-V electronic energy": 156.1, "spin–orbit shift": -0.5, "PBE0-D3(BJ) zero-point energy": -10.6, "heating to 298 K": 3.2}, "PBE0-D3(BJ)_entropy_at_298_K_J_per_mol_K": 173, "ωB97M-V_Gibbs_energy_at_1_bar_kJ_per_mol": {"298 K": 97, "500 K": 61, "700 K": 27}, "D3(BJ)_dispersion's_part_of_PBE0's_value_kJ_per_mol": 17.4}, "the_broken_bond_in_PBE0-D3(BJ)": {"ligand": "C2H4", "binds": "by 2 of its 2 possible donor atoms", "distances_Å": {"Rh–C": [2.105, 2.109]}, "sum_of_those_bonds'_orders": 1.06, "ligand's_intrinsic_charge_e": -0.15, "ligand's_Bader_charge_e": -0.1, "electronic_energy_to_part_the_unrelaxed_fragments_kJ_per_mol": 219, "their_relaxation_afterwards_kJ_per_mol": {"the rest": -13, "the ligand": -35}}, "ceilings_on_the_rate": {"method": "A rough ceiling, as no path was searched: the equilibrium constant, times the rate at which the two products would rejoin if every collision of hard spheres 5 Å across did so, and at most kT/h. A barrier to rejoining, a change of spin or the need to line up makes the real rate lower, perhaps by powers of ten. It's the forward rate alone, in the high-pressure limit, so a small molecule at a reactor's pressure can be far slower, and a surface far faster. The rates aren't checked against measurements, and an error of 10 kJ/mol changes one 8-fold at 300 °C. The methods share their entropies, whose error can be tenfold too, and isn't in the spread.", "200 °C": {"log10_of_the_rate_per_s": {"ωB97M-V": 2.6, "PBE0-D3(BJ)": 1.1, "r²SCAN-D4": -0.5, "ωB97M(2)": -0.2, "CCSD(T)": 0.4}, "spread_across_methods_in_powers_of_ten": 3.1, "in_ωB97M-V": {"set_by": "the products' parting", "ΔH_kJ_per_mol": 147, "log10_of_the_prefactor_of_exp(−ΔH/RT)_per_s": 18.8}}, "300 °C": {"log10_of_the_rate_per_s": {"ωB97M-V": 5.4, "PBE0-D3(BJ)": 4.2, "r²SCAN-D4": 2.8, "ωB97M(2)": 3.1, "CCSD(T)": 3.6}, "spread_across_methods_in_powers_of_ten": 2.6, "in_ωB97M-V": {"set_by": "the products' parting", "ΔH_kJ_per_mol": 145, "log10_of_the_prefactor_of_exp(−ΔH/RT)_per_s": 18.6}}, "400 °C": {"log10_of_the_rate_per_s": {"ωB97M-V": 7.4, "PBE0-D3(BJ)": 6.3, "r²SCAN-D4": 5.2, "ωB97M(2)": 5.4, "CCSD(T)": 5.8}, "spread_across_methods_in_powers_of_ten": 2.2, "in_ωB97M-V": {"set_by": "the products' parting", "ΔH_kJ_per_mol": 144, "log10_of_the_prefactor_of_exp(−ΔH/RT)_per_s": 18.5}}}, "species": [{"species": "Rh(Me-amd)(C2H4)2", "name": "(N,N'-dimethylacetamidinato)bis(ethylene)rhodium", "formula": "C8H17N2Rh", "spin": "singlet", "spins_tried": ["singlet", "triplet"], "starts_relaxed": {"by the learned potential": 38, "by DFT, until clearly higher": 3}, "in_PBE0-D3(BJ)": {"bonds_to_the_centre": [{"ligand": "Me-amd", "count": 1, "binds": "by 2 of its 2 possible donor atoms", "distances_Å": {"Rh–N": [2.068, 2.068]}, "sum_of_those_bonds'_orders": 0.83, "ligand's_intrinsic_charge_e": -0.35}, {"ligand": "C2H4", "count": 2, "binds": "by 2 of its 2 possible donor atoms", "distances_Å": {"Rh–C": [2.105, 2.109]}, "sum_of_those_bonds'_orders": 1.06, "ligand's_intrinsic_charge_e": -0.15}], "angles_degrees": {"C2H4–Rh–C2H4": [97], "C2H4–Rh–N": [99, 100, 164], "N–Rh–N": [64]}, "centre's_charge_e": {"intrinsic": 0.65, "Bader": 0.64}, "dipole_moment_D": 2.42, "highest_filled_level_eV": -5.7, "orbital_gap_eV": 4.93, "zero_point_energy_kJ_per_mol": 629.8, "entropy_at_298_K_J_per_mol_K": 508, "strongest_harmonic_infrared_bands_[cm⁻¹,km/mol]": [[1245, 86], [1427, 94], [1551, 80], [1568, 205], [2989, 199]], "atoms_Å": "Rh 0.000 0.000 0.000; C -1.292 -0.235 -2.973; N -1.364 -0.029 -1.554; C -1.927 1.056 -1.034; C -2.671 2.074 -1.835; N -1.699 1.147 0.271; C -2.031 2.324 1.023; H -2.286 -0.366 -3.414; H -0.734 -1.152 -3.169; H -0.790 0.579 -3.512; H -1.969 2.785 -2.280; H -3.367 2.635 -1.214; H -3.220 1.601 -2.649; H -3.114 2.487 1.063; H -1.567 3.241 0.635; H -1.692 2.194 2.051; C 1.705 -0.679 -1.032; C 1.047 -1.769 -0.470; H 1.563 -0.429 -2.080; H 2.634 -0.320 -0.605; H 1.454 -2.267 0.403; H 0.370 -2.375 -1.063; C 0.614 -0.173 2.011; C 1.243 0.922 1.426; H -0.278 -0.044 2.616; H 1.168 -1.083 2.210; H 2.295 0.877 1.168; H 0.858 1.926 1.579"}}, {"species": "Rh(Me-amd)(C2H4)", "name": "(N,N'-dimethylacetamidinato)(ethylene)rhodium", "formula": "C6H13N2Rh", "spin": "singlet", "spins_tried": ["singlet", "triplet"], "starts_relaxed": {"by the learned potential": 98, "by DFT, until clearly higher": 3}, "in_PBE0-D3(BJ)": {"bonds_to_the_centre": [{"ligand": "Me-amd", "count": 1, "binds": "by 2 of its 2 possible donor atoms", "distances_Å": {"Rh–N": [1.978, 2.082]}, "sum_of_those_bonds'_orders": 1.11, "ligand's_intrinsic_charge_e": -0.22}, {"ligand": "C2H4", "count": 1, "binds": "by 2 of its 2 possible donor atoms", "distances_Å": {"Rh–C": [2.073, 2.076]}, "sum_of_those_bonds'_orders": 1.17, "ligand's_intrinsic_charge_e": -0.23}], "angles_degrees": {"C2H4–Rh–N": [106, 170], "N–Rh–N": [65]}, "centre's_charge_e": {"intrinsic": 0.45, "Bader": 0.53}, "dipole_moment_D": 2.6, "highest_filled_level_eV": -5.18, "orbital_gap_eV": 3.94, "zero_point_energy_kJ_per_mol": 485.0, "entropy_at_298_K_J_per_mol_K": 462, "strongest_harmonic_infrared_bands_[cm⁻¹,km/mol]": [[1245, 90], [1427, 95], [1557, 114], [1586, 176], [2994, 180]], "atoms_Å": "Rh 0.000 0.000 0.000; C 2.841 -0.552 -1.592; N 1.840 -0.778 -0.587; C 1.354 -1.980 -0.344; C 1.846 -3.257 -0.939; N 0.312 -1.893 0.483; C -0.646 -2.947 0.643; H 2.490 -0.778 -2.607; H 3.744 -1.146 -1.409; H 3.137 0.496 -1.570; H 1.687 -4.091 -0.258; H 1.302 -3.472 -1.863; H 2.905 -3.192 -1.181; H -1.343 -2.677 1.437; H -0.155 -3.878 0.946; H -1.229 -3.147 -0.265; C -1.458 0.708 1.293; C -2.063 0.190 0.138; H -1.355 1.786 1.411; H -1.460 0.159 2.229; H -2.562 -0.773 0.154; H -2.433 0.868 -0.628"}}, {"species": "C2H4", "name": "ethylene", "formula": "C2H4", "smiles": "C=C", "spin": "singlet"}], "run_times": ["search over shapes, conformers and spins, with the learned potential OrbMol-v2, 3 runs (6 to 28 atoms): 14 to 416 s each on 4 vCPUs (AMD EPYC).", "PBE0-D3(BJ) relaxations and vibrations, in the DFT code (28 atoms): 503 s on 16 vCPUs (AMD EPYC).", "single points in four functionals, with PBE0's charges and bond orders, in the DFT code (28 atoms): 298 s on 16 vCPUs (AMD EPYC).", "PBE0-D3(BJ) relaxations and vibrations, in the DFT code (22 atoms): 893 s on 8 vCPUs (AMD EPYC).", "single points in four functionals, with PBE0's charges and bond orders, in the DFT code (22 atoms): 888 s on 8 vCPUs (AMD EPYC).", "PBE0-D3(BJ) relaxations and vibrations, in the DFT code (6 atoms): 10 s on 4 vCPUs (AMD EPYC).", "single points in four functionals, with PBE0's charges and bond orders, in the DFT code (6 atoms): 17 s on 4 vCPUs (AMD EPYC).", "PBE0 single points without and with spin–orbit coupling, in the DFT code, 2 runs (22 to 28 atoms): 32 to 57 s each on 8 vCPUs (AMD EPYC).", "CCSD(T) in a triple-zeta basis, and MP2 in a quadruple-zeta one, in the DFT code (28 atoms): 53 s on one H200.", "CCSD(T) in a triple-zeta basis, and MP2 in a quadruple-zeta one, in the DFT code (22 atoms): 565 s on 32 vCPUs (AMD EPYC).", "PBE0 single points without and with spin–orbit coupling, in the DFT code (6 atoms): 3 s on 4 vCPUs (AMD EPYC).", "CCSD(T) in a triple-zeta basis, and MP2 in a quadruple-zeta one, in the DFT code (6 atoms): 5 s on 4 vCPUs (AMD EPYC).", "PBE0-D3(BJ) single points of the two unrelaxed fragments, in the DFT code (22 atoms): 41 s on 8 vCPUs (AMD EPYC)."]}